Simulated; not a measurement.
{"formula": "ZrFeC", "space_group": "P-62m", "property": "electric field gradients and quadrupole couplings", "method": {"name": "r²SCAN", "program": "dft", "known_error": "In our tests on 74 crystals, none a known magnet or with a U, 83 quadrupole couplings lay typically 10% from the measured ones, but small ones can be far off, and in four salts with nearly degenerate d orbitals Fe's Mössbauer splittings were mostly 1.6 to 3 times too large."}, "notes": ["The gradients are for atoms at rest. Vzz is the tensor's principal value of largest size. A coupling is the size of eQVzz/h, for the isotope's tabulated quadrupole moment Q (Stone, IAEA, INDC(NDS)-0833, 2021). A site's number counts its element's sites in the structure's order.", "The remaining notes are on the crystal's structure and ground state.", "r²SCAN can give a metal moments that are too large, or that the real one lacks, and can choose the wrong order."], "caution": "Some of these results are doubtful; see the notes after them.", "structure": {"cell": {"a": 6.116, "c": 3.21}, "sites": [["Zr", "3f", 0.408, 0, 0], ["Fe", "3g", 0.7638, 0, 0.5], ["C", "1a", 0, 0, 0], ["C", "2d", "1/3", "2/3", 0.5]], "relaxed_in": "r²SCAN", "starting_structure": "a guess, made by putting other elements into a known structure and scaling its cell"}, "values": {"sites": {"Zr": {"Vzz_1e21_V_per_m2": -1.09, "asymmetry": 0.77, "isotope": "91Zr", "quadrupole_coupling_size_MHz": 4.64, "highest_NQR_line_MHz": 1.28}, "Fe": {"Vzz_1e21_V_per_m2": -2.76, "asymmetry": 0.06}, "C1": {"Vzz_1e21_V_per_m2": -0.26, "asymmetry": 0.84}, "C2": {"Vzz_1e21_V_per_m2": -1.92, "asymmetry": 0.07}}}, "ground_state": {"method": "r²SCAN", "program": "dft", "energy_above_hull_meV_per_atom": 423, "magnetic_order": "antiferromagnetic", "kind_of_order_is_decided_in_this_method": false}, "notes_on_the_results": {"notes": ["At Fe, C1 and C2, a coarser mesh of k-points may change the gradient by up to a quarter, or by 0.04 × 10²¹ V/m² where it is small.", "The gradients are those of the magnetic state, whose order, uneven filling of the orbitals or slight distortion can give a site a gradient or an asymmetry that the structure's symmetry forbids. Where it makes a site's atoms differ, the largest is given. Vzz runs from −1.09 to +1.03 at Zr and from −2.76 to −0.74 at Fe. An NQR line leaves out the hyperfine field of that order, which would split it.", "Where the asymmetry is near 1, Vzz's sign and axis say little.", "The remaining notes are on the crystal's structure and ground state.", "The magnetic order is undecided, since the lowest states are too close to rank with confidence.", "In its magnetic order, a distortion strains the crystal by up to 0.3% and shifts atoms by up to 0.02 Å, which is averaged out in the structure that is given."]}, "run_times": {"this_property": ["r²SCAN single point with electric field gradients, 2 runs (18 atoms, spin-polarised): 59 s (416 k-points) and 3.2 min (900 k-points) on 16 vCPUs (AMD EPYC)."]}}